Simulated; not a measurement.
{"material": "amorphous SiO₂/largely crystalline HfO₂ with an oxide layer of 50% Be and 50% La, at 3.6×10¹⁴ cations/cm²", "family": "thinner and thicker dipole layers between amorphous silica and largely crystalline hafnia", "design": {"dopant": "La", "codopant": "Be", "share": 50, "cations": 4}, "added_cations_1e14_per_cm2": {"Be": 1.81, "La": 1.81}, "method": "Learned potentials made this structure. NEP89 quenched the two films, and PET-MAD relaxed them, and then, with every mass set to 25 u, melted the middle of the stack at 5000 K, held it at 3200 K for 4.5 ps, cooled it to 1400 K in 9 ps and then to 100 K, and relaxed it. r²SCAN at 500 eV (PAW, Γ point, dipole correction) then relaxed it for up to 12 steps, towards 0.12 eV/Å. Atoms tagged 0 stayed where the potentials put them, and those tagged 2 moved as one body. The undoped stacks' and crystalline oxides' values were calculated beforehand in the DFT code, with the same PAW files. A threshold shift is the vacuum step of a blank, which is the same stack with a layer of HfO₂, less this stack's. The blank's layer has as many cations as this one. What HSE06 adds to the blank is taken from a blank with eight. No cell was tested for whether bonds still join the silica to the hafnia.", "check_against_measurements": "At this dose the method failed its check. With La, Al and Y, mean shifts from the blank were 0.165 V off, where predicting no shift gives 0.166, though the three came out in the measured order. From the stack with no layer, which wasn't the check's zero, they were 0.05 V off. The measured values were interpolated or scaled from other doses, and the other elements and quantities are unchecked at this one. No measured shift was compared for Be. Measured with La alone, in other stacks: −55 mV for each 10¹⁴/cm² (Suarez-Segovia et al., IEEE Electron Device Letters), and −0.35 V from a cap of unknown dose (Sato et al., VLSI Symposium 2008).", "limits": "There is no silicon channel, gate metal or fixed charge, and the layer was put at the interface by hand. The potentials have no explicit long-range electrostatics. PET-MAD's energies favour large dipoles more than r²SCAN's do, so it probably exaggerates differences between layers. The slab's free faces can set its gap. The melt's height is fixed by an assumed volume for each oxide, which the added thickness mostly repeats.", "note": "This is one small glass. Its step scatters from glass to glass by 0.6 to 1.2 V, depending on the layer, so only the mean of many is a prediction. A state's shares are as the DFT code divides it among the atoms, and another division would give other shares.", "zero_of_the_shifts": "The blank only adds HfO₂ to HfO₂, which should shift nothing, yet its vacuum step lies 0.21 ± 0.05 V from that of the stack with no layer, for an unknown cause. So the zero of these shifts is unsure by about that much, and those from the blank were mostly more negative than the measured ones.", "threshold_shift_of_all_cells_V": {"mean": -0.301, "standard_error": 0.077, "cells": 127, "mean_from_the_stack_with_no_layer": -0.089}, "r2SCAN": {"vacuum_step_hafnia_less_silica_eV": -0.14, "slab_gap_eV": 3.614, "highest_filled_state_shares": {"O": 0.94, "Si": 0.01, "Hf": 0.05, "Be": 0.0, "La": 0.0}, "lowest_empty_state_shares": {"O": 0.23, "Si": 0.02, "Hf": 0.1, "Be": 0.0, "La": 0.65}, "threshold_shift_V": -1.475, "largest_force_left_eV_per_angstrom": 0.815, "dopants": {"Be": {"effective_coordination_number": 2.63, "oxygen_bond_angstrom": 1.534, "share_of_its_oxygens_on_Si": 0.83, "share_of_its_oxygens_on_Hf": 0.17}, "La": {"effective_coordination_number": 6.13, "oxygen_bond_angstrom": 2.466, "share_of_its_oxygens_on_Si": 0.38, "share_of_its_oxygens_on_Hf": 0.77}}, "Si_O_Si_bridges": 44, "oxygens_on_one_Si": 8, "O_O_bonds": 0}, "structure_from_the_learned_potentials": {"cell_angstrom": [10.5, 10.5, 28.0], "elements": "O O Si O O O O Si O O O Si O O O Si O Si Si O O O O O O O Si O Si Si O O O Si O O Si O Si O Si O O O O Si O O Si O Si O O O O Si O O Si O O Si Si O O Si Si O Si Si O O O O Hf O O O O O O O O O Hf Hf O Hf Hf O O Hf O Hf O O O Hf O Hf Hf O O O O O O Hf Hf O O O Hf Hf O O Hf O Hf O O Hf O O O Hf O O O O Hf Hf O Hf O O O Hf O O O O Hf Hf Be Be O O O La O O La", "tags": "100010011000011001001011001001101010111110011001111100111000010011110011221211122212221211122112112121212221221112121211222212211112221121112121111111111", "positions_angstrom": [[6.354, 9.032, 10.134], [10.329, 9.98, 5.685], [3.38, 1.358, 6.388], [6.757, 5.049, 8.582], [0.418, 9.615, 10.388], [6.169, 8.656, 5.885], [4.841, 9.188, 8.067], [2.741, 8.365, 11.299], [1.977, 7.236, 10.458], [3.032, 5.545, 5.46], [8.821, 7.913, 5.761], [7.364, 7.682, 6.428], [7.902, 3.769, 6.613], [9.689, 8.979, 12.804], [2.979, 2.405, 10.554], [0.332, 0.782, 6.504], [10.494, 8.426, 7.793], [4.109, 2.105, 9.408], [10.331, 9.633, 8.883], [9.469, 2.91, 8.609], [8.965, 4.977, 10.149], [4.723, 3.605, 9.209], [4.912, 5.997, 10.267], [5.126, 0.879, 9.798], [10.488, 4.592, 6.905], [1.016, 7.548, 5.494], [9.996, 3.79, 9.859], [3.54, 8.05, 6.122], [9.413, 3.357, 7.049], [9.111, 8.604, 14.297], [5.425, 5.78, 12.823], [0.295, 0.471, 8.107], [10.296, 2.867, 11.105], [10.304, 8.426, 6.163], [10.001, 7.36, 14.932], [1.853, 0.997, 6.068], [0.372, 9.783, 12.025], [8.503, 7.468, 10.518], [3.084, 3.286, 11.932], [8.167, 5.766, 12.56], [0.253, 2.406, 12.605], [9.912, 2.078, 6.181], [6.963, 6.157, 6.125], [6.581, 4.196, 11.101], [0.894, 4.654, 9.442], [3.625, 4.202, 6.226], [1.872, 6.428, 7.626], [1.845, 9.206, 12.376], [7.74, 8.488, 9.483], [3.648, 9.35, 10.386], [5.765, 4.694, 9.785], [0.241, 0.802, 12.53], [3.558, 1.579, 7.995], [3.666, 2.724, 5.537], [2.946, 4.99, 11.696], [4.992, 9.747, 9.589], [4.451, 3.01, 12.657], [4.324, 0.111, 5.921], [2.386, 6.914, 6.142], [5.187, 4.408, 6.594], [7.48, 7.823, 8.028], [9.102, 6.153, 11.26], [4.714, 9.126, 6.466], [2.556, 3.998, 7.45], [1.121, 1.947, 16.866], [6.769, 4.917, 12.57], [4.257, 6.09, 11.76], [1.786, 2.961, 12.832], [6.7, 4.818, 6.971], [1.29, 4.928, 7.861], [0.113, 5.998, 11.856], [8.724, 9.736, 9.192], [6.389, 5.678, 22.476], [1.139, 8.432, 20.715], [2.843, 3.118, 17.199], [1.131, 5.704, 20.524], [1.328, 9.645, 16.931], [7.921, 7.436, 17.133], [6.015, 1.613, 14.318], [4.643, 8.434, 20.703], [4.642, 0.459, 20.518], [6.39, 0.428, 22.471], [6.349, 1.906, 18.351], [2.887, 5.679, 22.469], [9.892, 9.552, 21.013], [8.138, 1.715, 22.108], [4.979, 8.908, 14.684], [8.138, 6.964, 22.105], [1.125, 0.549, 18.398], [4.347, 1.905, 16.478], [1.435, 7.165, 16.751], [4.639, 1.717, 22.102], [4.638, 3.182, 20.713], [4.729, 0.702, 18.455], [6.478, 5.004, 18.646], [9.889, 8.117, 22.54], [6.384, 9.894, 18.931], [7.992, 0.607, 18.312], [6.387, 8.119, 22.527], [4.579, 5.729, 18.315], [4.639, 6.969, 22.097], [9.75, 9.735, 18.551], [6.387, 2.869, 22.536], [6.698, 10.176, 16.338], [1.135, 3.18, 20.712], [9.886, 5.675, 22.476], [8.145, 8.429, 20.715], [10.196, 8.42, 16.91], [9.884, 4.299, 21.005], [9.886, 2.867, 22.533], [10.055, 6.992, 18.467], [9.942, 4.475, 18.86], [8.348, 5.849, 18.271], [2.886, 4.3, 21.005], [9.871, 1.719, 18.81], [2.892, 8.118, 22.526], [2.983, 8.415, 17.397], [9.892, 0.426, 22.484], [9.957, 3.048, 17.339], [2.848, 4.43, 18.83], [2.887, 2.868, 22.532], [2.892, 9.551, 21.001], [8.145, 0.453, 20.527], [4.64, 5.704, 20.52], [8.395, 1.937, 16.752], [1.137, 1.715, 22.104], [2.894, 0.427, 22.469], [4.161, 9.979, 16.965], [4.376, 4.485, 16.778], [2.916, 1.75, 18.674], [5.073, 0.229, 15.291], [6.389, 4.3, 21.007], [8.136, 3.175, 20.713], [1.136, 6.966, 22.104], [9.91, 3.122, 13.75], [6.797, 3.857, 13.758], [8.136, 5.703, 20.523], [1.216, 5.836, 18.336], [1.113, 4.45, 16.73], [2.798, 9.69, 18.975], [1.135, 0.457, 20.523], [2.929, 6.944, 18.777], [6.396, 9.552, 21.002], [6.445, 8.239, 15.907], [1.43, 5.949, 10.992], [5.74, 2.736, 13.393], [8.698, 4.669, 16.582], [4.886, 7.311, 17.082], [3.764, 7.52, 12.235], [6.492, 3.221, 16.258], [9.35, 9.647, 15.515], [7.582, 8.102, 14.273], [10.26, 5.168, 14.609]]}, "structure_after_r2SCAN": {"cell_angstrom": [10.5, 10.5, 28.0], "elements": "O O Si O O O O Si O O O Si O O O Si O Si Si O O O O O O O Si O Si Si O O O Si O O Si O Si O Si O O O O Si O O Si O Si O O O O Si O O Si O O Si Si O O Si Si O Si Si O O O O Hf O O O O O O O O O Hf Hf O Hf Hf O O Hf O Hf O O O Hf O Hf Hf O O O O O O Hf Hf O O O Hf Hf O O Hf O Hf O O Hf O O O Hf O O O O Hf Hf O Hf O O O Hf O O O O Hf Hf Be Be O O O La O O La", "tags": "100010011000011001001011001001101010111110011001111100111000010011110011221211122212221211122112112121212221221112121211222212211112221121112121111111111", "positions_angstrom": [[6.357, 9.066, 10.129], [10.329, 9.98, 5.685], [3.38, 1.358, 6.388], [6.757, 5.049, 8.582], [0.474, 9.516, 10.338], [6.169, 8.656, 5.885], [4.841, 9.188, 8.067], [2.81, 8.226, 11.236], [2.064, 7.17, 10.303], [3.032, 5.545, 5.46], [8.821, 7.913, 5.761], [7.364, 7.682, 6.428], [7.902, 3.769, 6.613], [9.766, 9.249, 12.82], [2.913, 2.41, 10.486], [0.332, 0.782, 6.504], [10.494, 8.426, 7.793], [4.092, 2.109, 9.405], [10.331, 9.633, 8.883], [9.469, 2.91, 8.609], [8.936, 5.008, 10.023], [4.723, 3.605, 9.209], [5.072, 5.997, 10.31], [5.097, 0.882, 9.804], [10.488, 4.592, 6.905], [1.016, 7.548, 5.494], [9.951, 3.786, 9.882], [3.54, 8.05, 6.122], [9.413, 3.357, 7.049], [9.229, 8.487, 14.16], [5.566, 5.571, 12.832], [0.295, 0.471, 8.107], [10.169, 2.968, 11.234], [10.304, 8.426, 6.163], [10.304, 7.29, 14.463], [1.853, 0.997, 6.068], [0.521, 9.764, 11.959], [8.395, 7.449, 10.57], [3.135, 3.261, 11.871], [8.223, 5.473, 12.502], [0.363, 2.325, 12.598], [9.912, 2.078, 6.181], [6.963, 6.157, 6.125], [6.613, 4.005, 10.998], [0.881, 4.692, 9.463], [3.625, 4.202, 6.226], [1.872, 6.428, 7.626], [1.908, 9.033, 12.324], [7.721, 8.485, 9.494], [3.683, 9.291, 10.396], [5.796, 4.654, 9.774], [0.662, 0.814, 12.27], [3.558, 1.579, 7.995], [3.666, 2.724, 5.537], [3.159, 4.909, 11.677], [4.996, 9.753, 9.59], [4.434, 2.784, 12.58], [4.324, 0.111, 5.921], [2.386, 6.914, 6.142], [5.187, 4.408, 6.594], [7.48, 7.823, 8.028], [9.015, 6.105, 11.218], [4.714, 9.126, 6.466], [2.556, 3.998, 7.45], [1.628, 1.213, 16.04], [6.833, 4.613, 12.507], [4.411, 5.988, 11.803], [1.773, 3.151, 12.747], [6.7, 4.818, 6.971], [1.29, 4.928, 7.861], [0.082, 6.077, 11.672], [8.736, 9.716, 9.215], [6.82, 4.806, 21.723], [1.569, 7.56, 19.962], [3.27, 2.391, 16.479], [1.561, 4.832, 19.771], [1.579, 8.871, 16.264], [8.342, 6.748, 16.634], [6.136, 0.824, 13.233], [5.073, 7.562, 19.95], [5.072, -0.414, 19.765], [6.82, -0.444, 21.718], [6.829, 1.121, 17.827], [3.317, 4.807, 21.717], [10.322, 8.68, 20.26], [8.568, 0.842, 21.355], [5.341, 8.166, 14.369], [8.568, 6.091, 21.352], [1.599, -0.162, 17.657], [4.82, 1.298, 15.748], [1.638, 6.357, 16.015], [5.069, 0.844, 21.349], [5.068, 2.31, 19.96], [5.212, -0.084, 17.659], [6.871, 4.204, 17.836], [10.319, 7.244, 21.787], [6.823, 8.93, 17.986], [8.499, -0.08, 17.472], [6.817, 7.247, 21.774], [4.948, 5.034, 17.637], [5.069, 6.096, 21.344], [10.254, 8.949, 18.139], [6.817, 1.997, 21.784], [6.73, 9.948, 15.781], [1.565, 2.307, 19.959], [10.316, 4.802, 21.723], [8.575, 7.556, 19.962], [10.457, 7.664, 16.585], [10.314, 3.426, 20.252], [10.316, 1.995, 21.78], [10.466, 6.182, 17.967], [10.371, 3.607, 18.071], [8.756, 5.069, 17.632], [3.316, 3.428, 20.252], [10.323, 0.927, 17.815], [3.323, 7.246, 21.774], [3.296, 7.698, 16.584], [10.323, -0.446, 21.731], [10.407, 2.352, 16.322], [3.26, 3.652, 18.13], [3.317, 1.996, 21.779], [3.322, 8.679, 20.248], [8.575, -0.419, 19.774], [5.07, 4.831, 19.767], [8.717, 1.357, 15.987], [1.568, 0.843, 21.351], [3.324, -0.445, 21.716], [4.21, 9.452, 16.163], [4.703, 3.885, 16.063], [3.38, 0.987, 17.931], [5.283, -0.41, 14.483], [6.819, 3.428, 20.254], [8.566, 2.303, 19.96], [1.566, 6.093, 21.351], [10.154, 2.711, 13.947], [6.854, 3.364, 13.469], [8.567, 4.831, 19.77], [1.608, 5.011, 17.658], [1.601, 3.749, 15.99], [3.225, 8.857, 18.229], [1.565, -0.416, 19.77], [3.246, 6.184, 17.972], [6.826, 8.679, 20.249], [6.77, 7.876, 15.807], [1.239, 5.998, 10.637], [5.816, 2.261, 12.921], [9.21, 4.165, 15.882], [5.29, 6.73, 16.621], [3.809, 7.399, 12.207], [6.832, 2.588, 15.773], [9.239, 9.213, 15.667], [7.794, 7.847, 14.026], [10.892, 5.052, 14.276]]}, "run_times": ["melt and quench of 2 cells with the learned potential PET-MAD, 64 runs (153 atoms): 1,815 to 4,744 s each on 4 vCPUs (AMD EPYC, Intel Xeon).", "r²SCAN relaxation, 127 runs (153 atoms): 96 to 649 s each on 16 vCPUs (AMD EPYC, Intel Xeon).", "HSE06 single point, 4 runs (153 atoms): 370 to 755 s each on 16 vCPUs (AMD EPYC, Intel Xeon)."]}